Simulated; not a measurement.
{"material": "amorphous Mg₀.₈Ga₀.₂O₁.₁ on monolayer WSe₂", "family": "amorphous insulators on monolayer channels", "design": {"channel": "WSe2", "host": "Mg", "guest": "Ga", "share": 0.2, "nitrogen": 0}, "what": "one cell of amorphous Mg₀.₈Ga₀.₂O₁.₁", "formula": "Ga12Mg48O66", "method": "Quenched from the melt with the learned potential PET-MAD, which also gave the vibrations, and relaxed with its cell in r²SCAN (our DFT code). The gap with vibrations is from one snapshot, so its difference from the gap at rest is noisy. A gap is at Γ. It passes over one filled level for every 20 anions, and up to as many empty ones that are spread over fewer than ten atoms. The optical permittivity is from r²SCAN in VASP.", "check_against_measurements": {"summary": "This method failed its check, against 20 barriers for holes by photoemission on MoS₂ and WS₂ of one or more layers. A change of insulator was 1.31 eV off (root mean square), where 0.5 was allowed and predicting no change gives 1.28. The values were 1.0 eV off, and the worst, one each of TiO₂ and ZnO, 2.5 eV. Three changes of channel on silica were 0.95 eV off, against 0.57. Six conduction edges by internal photoemission were from 0.4 eV too low to 1.4 eV too high. These figures are from before hydrogen was tethered to the anions in the melt. The channel's gap, which the barrier for electrons subtracts, is unchecked, as are the density, the permittivity and the bonds.", "properties": {}}, "caveats": ["By our own rule, a cell is partly crystallised if its cations' strongest Bragg peak is over half a perfect crystal's. Glassy ones have 0.15 to 0.4 of it, and some lie between.", "The hybrid's gaps of these glasses can miss those of real films by about 2 eV either way. Silica's is 9.9 eV against a measured 8.9 (Afanas'ev and Stesmans, 2000)."], "quench_ps": 14.7, "partly_crystallised": false, "density_g_cm3": 3.402, "optical_permittivity_zz": 3.011, "gap_ev": {"r2scan": 3.043, "hse06": 4.059, "dielectric_dependent_pbe0": 5.577, "dielectric_dependent_pbe0_with_vibrations": 5.224}, "cations": {"Ga": {"anions_around": 4.083, "median_bond_angstrom": 1.866}, "Mg": {"anions_around": 4.438, "median_bond_angstrom": 2.011}}, "largest_force_left_ev_angstrom": 0.056, "structure_from_learned_potential": {"lattice_angstrom": [[11.442, 0.0, 0.0], [0.0, 11.442, 0.0], [0.0, 0.0, 11.442]], "sites_fractional": [["Mg", 0.1316, 0.4545, 0.4618], ["O", 0.8143, 0.8454, 0.0936], ["O", 0.6598, 0.6589, 0.7578], ["O", 0.099, 0.3275, 0.1168], ["O", 0.8593, 0.8347, 0.837], ["Mg", 0.5867, 0.2159, 0.5871], ["Mg", 0.936, 0.3058, 0.4049], ["Mg", 0.2802, 0.5062, 0.6495], ["O", 0.4166, 0.5774, 0.9458], ["Ga", 0.6005, 0.9925, 0.6533], ["Mg", 0.9127, 0.9298, 0.982], ["O", 0.1318, 0.1094, 0.2194], ["O", 0.2993, 0.7578, 0.0847], ["Mg", 0.3613, 0.9633, 0.749], ["O", 0.9047, 0.4651, 0.4647], ["Ga", 0.1514, 0.7341, 0.0062], ["Mg", 0.8142, 0.9979, 0.7676], ["O", 0.4437, 0.1747, 0.1852], ["Mg", 0.1749, 0.3441, 0.9504], ["Ga", 0.7073, 0.469, 0.1972], ["Ga", 0.1181, 0.0059, 0.8809], ["Ga", 0.4287, 0.757, 0.5708], ["O", 0.8018, 0.5868, 0.9642], ["Mg", 0.0716, 0.5593, 0.7942], ["Mg", 0.3081, 0.5199, 0.3291], ["O", 0.5354, 0.9443, 0.0709], ["O", 0.9111, 0.9697, 0.6265], ["Mg", 0.0378, 0.4813, 0.1791], ["Mg", 0.847, 0.5949, 0.3592], ["O", 0.1069, 0.4969, 0.6295], ["Ga", 0.3909, 0.8742, 0.0187], ["O", 0.9271, 0.6319, 0.7423], ["Mg", 0.9438, 0.8057, 0.6845], ["O", 0.1722, 0.6732, 0.8634], ["O", 0.5949, 0.7425, 0.9776], ["O", 0.6824, 0.0659, 0.2498], ["O", 0.5794, 0.4082, 0.9057], ["Mg", 0.1734, 0.9634, 0.1375], ["Mg", 0.8663, 0.4368, 0.8897], ["Mg", 0.5688, 0.7979, 0.8179], ["Mg", 0.9563, 0.5917, 0.578], ["O", 0.8411, 0.2816, 0.9575], ["Mg", 0.9747, 0.2137, 0.8772], ["Mg", 0.8288, 0.2606, 0.656], ["Mg", 0.7258, 0.4216, 0.4771], ["O", 0.2734, 0.3929, 0.788], ["O", 0.1282, 0.0366, 0.5016], ["O", 0.929, 0.7271, 0.2917], ["O", 0.3398, 0.3057, 0.0105], ["O", 0.4931, 0.8657, 0.6694], ["O", 0.625, 0.1751, 0.993], ["O", 0.9827, 0.2243, 0.7007], ["Mg", 0.5221, 0.2918, 0.0772], ["Mg", 0.7704, 0.2021, 0.0913], ["O", 0.8238, 0.6959, 0.5155], ["O", 0.6183, 0.5052, 0.5736], ["O", 0.1359, 0.5451, 0.3153], ["O", 0.8826, 0.2484, 0.2537], ["Mg", 0.567, 0.6438, 0.3088], ["O", 0.5817, 0.5572, 0.1409], ["Mg", 0.168, 0.8794, 0.5692], ["O", 0.6737, 0.9747, 0.5123], ["Mg", 0.413, 0.6141, 0.112], ["Mg", 0.6059, 0.571, 0.9699], ["Mg", 0.4073, 0.4187, 0.8934], ["O", 0.7028, 0.144, 0.6998], ["Mg", 0.3178, 0.1457, 0.96], ["Mg", 0.6116, 0.8758, 0.392], ["O", 0.3325, 0.1571, 0.4065], ["Ga", 0.1969, 0.1865, 0.4874], ["O", 0.9598, 0.0413, 0.8556], ["O", 0.3018, 0.0031, 0.0417], ["O", 0.9093, 0.9726, 0.368], ["O", 0.3596, 0.3884, 0.2442], ["O", 0.8644, 0.5158, 0.1916], ["O", 0.4144, 0.1056, 0.8299], ["O", 0.1011, 0.2932, 0.4226], ["Mg", 0.3643, 0.2348, 0.7176], ["O", 0.1701, 0.8639, 0.2798], ["Mg", 0.9207, 0.8137, 0.4387], ["Mg", 0.4813, 0.4224, 0.5263], ["Mg", 0.6726, 0.6626, 0.579], ["Mg", 0.0767, 0.0009, 0.3461], ["O", 0.7689, 0.3847, 0.7512], ["O", 0.5752, 0.2965, 0.4333], ["O", 0.0581, 0.6483, 0.1019], ["Ga", 0.8027, 0.6832, 0.8359], ["Mg", 0.6889, 0.274, 0.8672], ["O", 0.6434, 0.7891, 0.253], ["Ga", 0.5294, 0.0443, 0.2024], ["O", 0.1495, 0.1639, 0.9165], ["O", 0.3995, 0.8402, 0.8654], ["Ga", 0.0053, 0.1943, 0.164], ["O", 0.36, 0.6541, 0.6697], ["O", 0.7989, 0.2331, 0.4852], ["O", 0.048, 0.7639, 0.5519], ["Ga", 0.3973, 0.0213, 0.4616], ["Mg", 0.0525, 0.0753, 0.6579], ["O", 0.3256, 0.8689, 0.4955], ["Mg", 0.1135, 0.335, 0.7089], ["O", 0.908, 0.0744, 0.0981], ["O", 0.3182, 0.4616, 0.4902], ["Mg", 0.3386, 0.6811, 0.8386], ["O", 0.1801, 0.9592, 0.7366], ["Mg", 0.8825, 0.6771, 0.1207], ["Mg", 0.8286, 0.972, 0.2185], ["Mg", 0.5577, 0.049, 0.9143], ["Mg", 0.4423, 0.2701, 0.329], ["Mg", 0.826, 0.048, 0.4992], ["Mg", 0.0931, 0.7066, 0.2685], ["O", 0.2158, 0.2098, 0.6425], ["Mg", 0.2609, 0.2684, 0.1759], ["O", 0.3942, 0.6588, 0.2819], ["O", 0.663, 0.3163, 0.1832], ["Mg", 0.3347, 0.8172, 0.3137], ["Ga", 0.6548, 0.8178, 0.0988], ["O", 0.4674, 0.0828, 0.5954], ["O", 0.4619, 0.9511, 0.3265], ["O", 0.4949, 0.3339, 0.6747], ["Mg", 0.7095, 0.2223, 0.3261], ["O", 0.5505, 0.7308, 0.4713], ["O", 0.0383, 0.4049, 0.8639], ["O", 0.0885, 0.8908, 0.9996], ["O", 0.6879, 0.527, 0.3486], ["O", 0.6477, 0.9527, 0.8064], ["Mg", 0.6183, 0.4613, 0.7356]]}, "structure_after_r2scan": {"lattice_angstrom": [[11.243, 0.049, -0.075], [0.049, 11.261, 0.055], [-0.075, 0.055, 11.795]], "sites_fractional": [["Mg", 0.1143, 0.4631, 0.4611], ["O", 0.8091, 0.8442, 0.0934], ["O", 0.6603, 0.6624, 0.7538], ["O", 0.0966, 0.3309, 0.1145], ["O", 0.867, 0.8351, 0.8409], ["Mg", 0.5889, 0.2129, 0.576], ["Mg", 0.9412, 0.3036, 0.4014], ["Mg", 0.2857, 0.4998, 0.6432], ["O", 0.4052, 0.5776, 0.9528], ["Ga", 0.6035, 0.9855, 0.6483], ["Mg", 0.9044, 0.9348, 0.9877], ["O", 0.1349, 0.1157, 0.2179], ["O", 0.2937, 0.7572, 0.0819], ["Mg", 0.3572, 0.9621, 0.751], ["O", 0.9199, 0.4709, 0.4563], ["Ga", 0.1461, 0.7357, 0.0034], ["Mg", 0.8181, 0.9948, 0.7643], ["O", 0.4389, 0.1713, 0.1928], ["Mg", 0.1697, 0.3432, 0.9573], ["Ga", 0.7059, 0.4676, 0.197], ["Ga", 0.1062, 0.0083, 0.8791], ["Ga", 0.4269, 0.7524, 0.5744], ["O", 0.8048, 0.5898, 0.9608], ["Mg", 0.073, 0.5581, 0.7866], ["Mg", 0.3029, 0.5173, 0.3299], ["O", 0.5309, 0.9417, 0.0761], ["O", 0.9243, 0.9678, 0.6331], ["Mg", 0.0366, 0.483, 0.1817], ["Mg", 0.8461, 0.6045, 0.3528], ["O", 0.1085, 0.4951, 0.6293], ["Ga", 0.3863, 0.8737, 0.0176], ["O", 0.9257, 0.6337, 0.7364], ["Mg", 0.9701, 0.8099, 0.7022], ["O", 0.1622, 0.6792, 0.862], ["O", 0.5979, 0.7454, 0.9733], ["O", 0.6851, 0.0652, 0.2457], ["O", 0.5771, 0.417, 0.899], ["Mg", 0.171, 0.9673, 0.1358], ["Mg", 0.871, 0.4395, 0.9009], ["Mg", 0.568, 0.7994, 0.8179], ["Mg", 0.9539, 0.6002, 0.5754], ["O", 0.8458, 0.2847, 0.9778], ["Mg", 0.9687, 0.2214, 0.8735], ["Mg", 0.8281, 0.2614, 0.6565], ["Mg", 0.7389, 0.4219, 0.4697], ["O", 0.28, 0.3899, 0.7832], ["O", 0.1348, 0.0391, 0.4986], ["O", 0.9249, 0.7459, 0.2906], ["O", 0.3393, 0.3036, 0.0107], ["O", 0.4889, 0.8624, 0.672], ["O", 0.6189, 0.1751, 0.9966], ["O", 0.9848, 0.224, 0.7021], ["Mg", 0.5116, 0.287, 0.0873], ["Mg", 0.7656, 0.1918, 0.1012], ["O", 0.8192, 0.6931, 0.5019], ["O", 0.6407, 0.4972, 0.5765], ["O", 0.1304, 0.5503, 0.3149], ["O", 0.883, 0.2533, 0.2553], ["Mg", 0.5615, 0.638, 0.3056], ["O", 0.5791, 0.5586, 0.1379], ["Mg", 0.1671, 0.8799, 0.5639], ["O", 0.6795, 0.9489, 0.5151], ["Mg", 0.402, 0.6055, 0.116], ["Mg", 0.5997, 0.5735, 0.9714], ["Mg", 0.4037, 0.4197, 0.8967], ["O", 0.7162, 0.125, 0.6648], ["Mg", 0.3145, 0.1465, 0.9503], ["Mg", 0.6132, 0.8605, 0.3941], ["O", 0.3374, 0.158, 0.4066], ["Ga", 0.205, 0.1918, 0.4876], ["O", 0.9446, 0.0499, 0.8672], ["O", 0.2991, 0.0078, 0.0391], ["O", 0.9093, 0.9824, 0.3789], ["O", 0.356, 0.3911, 0.2364], ["O", 0.8617, 0.523, 0.191], ["O", 0.4138, 0.106, 0.8262], ["O", 0.1076, 0.2971, 0.4198], ["Mg", 0.371, 0.237, 0.715], ["O", 0.1706, 0.8695, 0.2779], ["Mg", 0.92, 0.8194, 0.4464], ["Mg", 0.4945, 0.4266, 0.522], ["Mg", 0.676, 0.6627, 0.5803], ["Mg", 0.0785, 0.0093, 0.3454], ["O", 0.7744, 0.3713, 0.7691], ["O", 0.5767, 0.2961, 0.4278], ["O", 0.0558, 0.6502, 0.1016], ["Ga", 0.8042, 0.6851, 0.8329], ["Mg", 0.691, 0.2861, 0.8928], ["O", 0.6407, 0.7839, 0.2521], ["Ga", 0.528, 0.0385, 0.207], ["O", 0.1452, 0.1677, 0.9094], ["O", 0.3968, 0.8417, 0.8678], ["Ga", 0.0013, 0.1977, 0.162], ["O", 0.3597, 0.6507, 0.6753], ["O", 0.803, 0.2436, 0.4839], ["O", 0.0492, 0.7603, 0.5569], ["Ga", 0.3997, 0.018, 0.461], ["Mg", 0.064, 0.0815, 0.651], ["O", 0.3251, 0.8649, 0.494], ["Mg", 0.1186, 0.3327, 0.7126], ["O", 0.9082, 0.068, 0.1105], ["O", 0.3273, 0.4645, 0.4873], ["Mg", 0.3326, 0.6809, 0.839], ["O", 0.1717, 0.957, 0.7394], ["Mg", 0.8784, 0.678, 0.1116], ["Mg", 0.8332, 0.9556, 0.2292], ["Mg", 0.5567, 0.0468, 0.9146], ["Mg", 0.4407, 0.274, 0.328], ["Mg", 0.823, 0.0477, 0.5144], ["Mg", 0.0894, 0.7139, 0.2621], ["O", 0.2196, 0.2079, 0.6399], ["Mg", 0.2598, 0.2595, 0.1756], ["O", 0.3886, 0.6572, 0.2788], ["O", 0.6583, 0.3143, 0.1832], ["Mg", 0.3345, 0.8164, 0.3187], ["Ga", 0.6484, 0.8137, 0.1005], ["O", 0.4719, 0.0799, 0.5892], ["O", 0.4645, 0.9469, 0.3311], ["O", 0.5027, 0.332, 0.665], ["Mg", 0.7121, 0.2214, 0.3249], ["O", 0.5434, 0.7181, 0.4727], ["O", 0.0395, 0.4053, 0.8621], ["O", 0.0843, 0.8949, 0.9987], ["O", 0.6875, 0.5223, 0.3446], ["O", 0.6472, 0.9572, 0.8039], ["Mg", 0.6244, 0.4556, 0.7347]]}, "run_times": ["r²SCAN and HSE06 on the channel in our DFT code, 2 runs (3 to 12 atoms): 24 to 45 s each on 16 vCPUs (AMD EPYC, Intel Xeon).", "melt, quench and vibrations of the glass with PET-MAD, 6 runs (126 atoms): 2,726 to 3,379 s each on 4 vCPUs (AMD EPYC).", "r²SCAN relaxation of the glass in our DFT code, 6 runs (126 atoms): 96 to 227 s each on 16 vCPUs (AMD EPYC).", "levels of the glass in our DFT code, once with HSE06 and twice with dielectric-dependent PBE0, 6 runs (126 atoms): 321 to 551 s each on 16 vCPUs (AMD EPYC).", "melt and quench of the film with PET-MAD, 16 runs (159 atoms): 1,903 to 3,832 s each on 4 vCPUs (AMD EPYC).", "relaxation of the sheet on the film with PET-MAD and D3, 16 runs (195 atoms): 452 to 760 s each on 4 vCPUs (AMD EPYC).", "r²SCAN+rVV10 relaxation of the stack in our DFT code, 16 runs (195 atoms): 82 to 324 s each on 16 vCPUs (AMD EPYC, Intel Xeon)."]}